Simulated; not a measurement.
{"formula": "C7H9N", "space_group": "Fdd2", "property": "Bader charges", "method": {"name": "r²SCAN+rVV10, with Bader's analysis of the density", "program": "our DFT code", "known_error": "In our tests on over 100 crystals, our DFT code's and VASP's mean charges of an element differed by 0.01 e in the median, and by about 0.3 e at most, in perchlorates, where our DFT code's match a calculation with all the electrons."}, "notes": ["Sites are numbered by element in the order of the structure's list, and are given only where an element's atoms differ by 0.05 e or more.", "A Bader charge is not an oxidation state: in a salt it's usually smaller, and in an alloy it also counts how the atoms share the space.", "Our own script averages the atoms' charges, and gives any maximum of the density on a bond between two like atoms of a non-metal or metalloid to those atoms.", "The remaining notes are on the crystal's structure and ground state.", "In a crystal of molecules, the gap in r²SCAN+rVV10 was typically 35 to 45% narrower than by G₀W₀ in our tests."], "structure": {"cell": {"a": 13.557, "b": 14.45, "c": 6.193}, "sites": [["C", "8a", 0, 0, 0], ["C", "16b", 0.0206, 0.0805, 0.886], ["C", "16b", 0.0196, 0.078, 0.6609], ["C", "16b", 0.039, 0.1622, 0.5267], ["H", "8a", 0, 0, 0.1756], ["H", "16b", 0.0376, 0.1445, 0.9695], ["H", "16b", 0.0306, 0.3108, -0.0367], ["H", "16b", 0.0852, 0.1446, 0.3882], ["H", "16b", 0.0754, 0.2166, 0.6191], ["N", "8a", 0, 0, 0.552]], "relaxed_in": "r²SCAN+rVV10", "starting_structure": "a measured one from the Crystallography Open Database"}, "values": {"mean_charges_e": {"C": 0.13, "H": 0.05, "N": -1.31}, "charges_of_unlike_sites_e": {"C1": -0.07, "C2": -0.05, "C3": 0.55, "C4": -0.03, "H1": 0.12, "H2": 0.05, "H3": 0.03, "H4": 0.03, "H5": 0.03}, "mean_basin_volumes_Å3": {"C": 10.6, "H": 6.9, "N": 15.1}}, "ground_state": {"method": "r²SCAN+rVV10", "program": "our DFT code", "energy_above_hull_meV_per_atom": 123, "magnetic_order": "none"}, "notes_on_the_results": {"notes": ["The remaining notes are on the crystal's structure and ground state.", "Its volume ends 6% smaller than in the measured structure from which it began. The calculation leaves out thermal and zero-point expansion."]}, "run_times": {"this_property": ["Our DFT code, r²SCAN+rVV10 single point with Bader charges (34 atoms, 160 k-points): 25 s on 16 vCPUs (AMD EPYC)."]}}